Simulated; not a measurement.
{"formula": "Rb2PaUSe6", "space_group": "Fm-3m", "property": "relaxed structure and formation energy", "method": {"name": "r²SCAN+rVV10", "program": "dft", "known_error": "On compounds of Pa to Cm in our tests, with or without rVV10, it missed over 50 measured formation enthalpies by 0.07 to 0.08 eV per atom and 147 volumes by 2.2% on average. Its competing phases and elements may have used any of our builds. Put on one zero, their energies agreed within 0.13 meV per atom in nine of ten, but about one magnetic run in fifty ended in another state."}, "notes": ["A learned potential took the relaxation's first steps, and DFT finished it. No distortion of lower symmetry was looked for, except any that an order of spins or orbitals brings, so the crystal may be unstable against one.", "The values with spin–orbit coupling rest on a further run, with no atom moved and the spins started along c. All the others leave it out. With Pa to Cm we haven't tested the coupling's effect on the formation energy against measurement, and it can differ much between functionals and between programs.", "The hull is built from a list of measured and predicted phases of these elements, in the same method. Most of those were relaxed by a learned potential and then loosely by DFT, which in a few left the potential's cell as it was.", "In our tests the cohesive energies of Th to Cm missed by up to 1 eV per atom.", "The formation energy is relative to bcc Rb, tetragonal Pa, α-U and trigonal Se.", "Our list of phases has no other structure of this formula, so none was compared.", "Few compounds of Pa have been made, so a missing competing phase is likelier than usual.", "A partly filled 5f shell has several states in r²SCAN, and a calculation can end in one that is up to 0.1 eV per atom above the lowest, with another gap and another ranking of the magnetic orders.", "The moments on uranium are the spins alone, without the orbital moment, which opposes the spin and is usually as large or larger. The real moments on uranium, and their order, may be quite different, or they may vanish.", "Protactinium and uranium have no stable isotopes, so this crystal is radioactive.", "Its gap is called direct or indirect in the zone of the magnetic cell, which is twice as large as the crystal's primitive cell and folds its bands. r²SCAN puts the filled 5f levels of uranium too high and the empty ones too low, so the real gap may be much wider than r²SCAN's.", "With spin–orbit coupling a gap in r²SCAN+rVV10 is usually too narrow, so it needn't be nearer the real one than the gap without.", "r²SCAN+rVV10 can choose the wrong magnetic order, or give one to a crystal that really has none."], "caution": "Some of these results are doubtful; see the notes after them.", "structure": {"cell": {"a": 10.897}, "sites": [["Rb", "8c", 0.25, 0.25, 0.25], ["Pa", "4a", 0, 0, 0], ["U", "4b", 0.5, 0.5, 0.5], ["Se", "24e", 0.2508, 0, 0]], "relaxed_in": "r²SCAN+rVV10", "before_relaxation": {"source": "a calculated one from the Alexandria database", "space_group": "Fm-3m", "cell": {"a": 11.004}, "sites": [["Rb", "8c", 0.25, 0.25, 0.25], ["Pa", "4a", 0, 0, 0], ["U", "4b", 0.5, 0.5, 0.5], ["Se", "24e", 0.2508, 0, 0]]}}, "values": {"formation_energy_eV_per_atom": -1.505, "energy_above_hull_meV_per_atom": 18, "cohesive_energy_eV_per_atom": 4.58, "band_gap_eV": 0.58, "gap_is_direct": true, "least_direct_gap_eV": 0.58, "density_g_per_cm3": 5.72, "volume_Å3_per_atom": 32.35, "magnetic_order": "antiferromagnetic", "kind_of_order_is_decided_in_this_method": true, "net_moment_μB_per_formula_unit": 0.0, "formation_energy_with_spin_orbit_eV_per_atom": -1.518, "band_gap_with_spin_orbit_eV": 0.41, "dimensions_of_bonding": 3, "is_polar": false, "nearest_neighbours_Å": {"U–Se": 2.72, "Pa–Se": 2.73, "Rb–Se": 3.85}, "neighbours": {"Rb": "12 Se at 3.85 Å [RbSe₁₂ cuboctahedron]", "Pa": "6 Se at 2.73 Å [PaSe₆ octahedron]", "U": "6 Se at 2.72 Å [USe₆ octahedron]", "Se": "1 U at 2.72 Å, 1 Pa at 2.73 Å and 4 Rb at 3.85 Å"}, "lowest_mixture_of_other_formulas": [{"formula": "RbPaSe3", "space_group": "Cmcm", "share_of_atoms": 0.417, "formation_energy_eV_per_atom": -1.597, "structure_is_from": "our own calculations"}, {"formula": "RbU2Se6", "space_group": "Immm", "share_of_atoms": 0.3, "formation_energy_eV_per_atom": -1.368, "structure_is_by_analogy": true}, {"formula": "Rb2U2Se5", "space_group": "Cmce", "share_of_atoms": 0.15, "formation_energy_eV_per_atom": -1.573, "structure_is_from": "Alexandria"}, {"formula": "Rb3PaSe4", "space_group": "P2/c", "share_of_atoms": 0.133, "formation_energy_eV_per_atom": -1.59, "structure_is_by_analogy": true}], "energy_above_that_mixture_meV_per_atom": 18}, "notes_on_the_results": {"notes": ["Through its 6 Se, Pa shares corners with 6 U. Through its 6 Se, U shares corners with 6 Pa. That count leaves out Rb.", "Spin–orbit coupling changes the gap by at most a third, and on average narrows the direct gaps by under a third of the least one, so the bands are taken not to be inverted by it. Its band edges weren't searched for again with spin–orbit coupling, so its gap with that may be too wide."]}, "run_times": {"relaxation_and_ground_state": ["The learned potential PET-OMat, first guess at the structure, which DFT may not use (10 atoms): 12 s on 4 vCPUs (AMD EPYC).", "r²SCAN+rVV10 single point, 4 runs (10 atoms): from 12 s (4×4×4 k-mesh, light settings) to 36 s (128 k-points, spin-polarised) on 4 vCPUs (Intel Xeon), summing to 81 s.", "r²SCAN+rVV10 single point, 2 runs (20 atoms, 32 k-points, spin-polarised, light settings): 14 to 22 s each on 16 vCPUs (Intel Xeon).", "r²SCAN+rVV10 relaxation, 4 runs (spin-polarised): from 42 s (10 atoms, 5×5×5 k-mesh, 2 steps) to 73 s (10 atoms, 4×4×4 k-mesh, 5 steps) on 16 vCPUs, summing to 3.5 min.", "r²SCAN+rVV10 single point with band energies, 3 runs (20 atoms, spin-polarised): from 19 s (64 k-points, bands at 17 k-points) to 48 s (64 k-points, bands at 39 k-points) on 16 vCPUs, summing to 88 s.", "r²SCAN+rVV10+SOC single point with band energies (20 atoms, 25 k-points, bands at 8 k-points): 2.0 min on 16 vCPUs (Intel Xeon).", "Together these used 2.1 vCPU-hours."]}}